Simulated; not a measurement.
{"compound": "Cr(C9H12O3)(CO)3", "formula": "C12H12CrO6", "g_per_mol": 304.2, "ligands_with_charges_guessed_from_their_bond_lengths": {"C9H12O3": "COc1cc(OC)cc(OC)c1, bound by 6 C", "CO": "[C-]#[O+], bound by 1 C"}, "crystal": "The start is a measured structure (at 100 K, Zeller and Hunter, 2003, doi:10.1107/S1600536803024292; COD 2202597). As it's used here, it's in R3c and is made of molecules, with 2 C12H12CrO6 in a primitive cell.", "method": "Plane-wave PAW DFT in VASP 6.6.1, at 520 eV, without spin–orbit coupling. rev-vdW-DF2 relaxed the crystal, with its cell and in its starting symmetry unless a mode at Γ proved clearly unstable, and the free molecule. r²SCAN-D4, r²SCAN+rVV10 and, in all but the dearest crystals, PBE0-D4 are single points on those structures. The compound is taken to stay this crystal and to evaporate whole: melting, other crystal forms, the loss of a ligand and decomposition weren't calculated, so a value doesn't show that it can be sublimed. Each molecule is in a cube that keeps it over 9 Å from its images, with a dipole correction. The crystal's k-mesh is 2×2×2 for its energies, in a primitive cell of 8.5×8.5×8.5 Å. PBE0's exact exchange is cut off at 7 Å in both phases. No larger or smaller molecule was tried in the vapour. Every method shares rev-vdW-DF2's harmonic vibrations. The crystal has no thermal expansion or disorder, which overstates the entropy of sublimation and the pressure. The gas is ideal, with one conformer and any mirror image. Above its melting point the real pressure is the liquid's, which is lower. The vibrations come from finite differences, of 0.007 Å in the gas and 0.007 Å in the crystal, in a cell of 124 atoms at one k-point, with Phonopy and no dipole–dipole correction. Imaginary modes count as real, and none as under 8 cm⁻¹. By our own approximation, each group that can turn has a weak further spring, so that its entropy tends to a free rotor's and doesn't grow without limit.", "known_errors": ["In a check against measurements, rev-vdW-DF2 met our marks for enthalpies and temperatures, but missed our mark for changes between like compounds. They're mostly halides, carbonyls, cyclopentadienyls and β-diketonates, with no amide or alkoxide. Some vibrations, single points and gases' shapes were redone after its first scores.", "On 69 measured crystals the enthalpy's mean error was 13% in rev-vdW-DF2, 13% in r²SCAN-D4, 19% in r²SCAN+rVV10 and 11% in PBE0-D4, with biases of +8%, +3%, +17% and +3%. Part of that is the measurements', as two of one compound differ by 13% on average, in the 39 that have several. In rev-vdW-DF2 the change between 92 like pairs was off by 14 kJ/mol (81% of its mean size), with the right sign in 40 of the 53 changes of 10 kJ/mol or more.", "On 29, the kelvins at which a measured pressure is reached were off by 8%, 12%, 8% and 12%, in that order of methods, and the pressures by a mean 1.0, 1.6, 1.0 and 1.7 powers of ten. For the 16 metal-organics, hypothetical packings included, log10 of the calculated pressure over the measured one averaged +1.2, +1.9, +0.1 and +2.4, and 9 M(acac)3's entropies of sublimation were 12 to 20% too high, which r²SCAN+rVV10's high enthalpies offset.", "Hypothetical packings were off by 24% in 25 enthalpies and 15% in 6 temperatures, in rev-vdW-DF2. The worst temperature, ZrBr4's, was off by -44%.", "A second DFT program, our DFT code, repeated 44 early crystals' static energies on the same structures. It differed by a mean 1.5% in r²SCAN+rVV10, but was always lower in rev-vdW-DF2: by 4 to 7% for compounds with carbon, and by up to 18% for halides.", "In small crystals, 680 eV (six tested) or finer grids (five) moved the static energies by 0.6% at most. Another 3 Å on the least vacuum and the mesh's least repeat (eleven) moved them by up to 0.3%, or 2% in SbI3. A larger cell for the vibrations moved six crystals' entropies by up to 1.6%, and their lowest optical modes by up to 7%, but in 39 whose first cell had forces of over 0.04 eV/Å it moved the entropy by up to 6%, and in 17 of those a low mode by 10 to 58%. ", "For a random 30 early molecules of over 35 atoms, a longer search of the gas's shapes, from another seed, gained at most 0.6 kJ/mol (0.3% of the static energy). "], "spin": {"net_unpaired_electrons": "0", "about": "No other spin of the crystal's own molecule was calculated."}, "sublimation": [{"change": "Cr(C9H12O3)(CO)3, crystal → Cr(C9H12O3)(CO)3, gas", "static_energy_kJ_per_mol": {"rev-vdW-DF2": 135.4, "r²SCAN-D4": 130.6, "r²SCAN+rVV10": 146.0, "PBE0-D4": 121.3, "range": "24.7 kJ/mol, 19% of their mean size"}, "enthalpy_at_298_K_kJ_per_mol": {"rev-vdW-DF2": 128.5, "r²SCAN-D4": 123.8, "r²SCAN+rVV10": 139.2, "PBE0-D4": 114.5, "range": "24.7 kJ/mol, 20% of their mean size"}, "entropy_at_298_K_and_1_bar_J_per_mol_K": 229, "zero_point_change_kJ_per_mol": -6.3}], "vapour_pressure_over_the_crystal": {"°C": [25, 125, 175, 225], "log10_Pa": {"r²SCAN-D4": [-4.7, 0.7, 2.5, 3.9], "r²SCAN+rVV10": [-7.4, -1.3, 0.7, 2.3], "PBE0-D4": [-3.1, 3.5, 4.9]}, "K_at_which_it_is_133_Pa_(1_Torr)": {"rev-vdW-DF2": 455, "r²SCAN-D4": 438, "r²SCAN+rVV10": 493, "PBE0-D4": 404, "range": "89 K, 20% of their mean size"}}, "parts_of_the_first_static_energy_kJ_per_mol": {"parting_the_rigid_molecules_in_rev-vdW-DF2": 145.6, "their_relaxing_in_the_gas_in_rev-vdW-DF2": -10.3, "the_D4_term_of_r²SCAN-D4": 63.0, "the_D4_term_of_PBE0-D4": 103.8}, "in_rev-vdW-DF2": {"mean_bonds_Å": {"measured": {"Cr–C": 2.122}, "relaxed_crystal": {"Cr–C": 2.113}, "gas": {"Cr–C": 2.102}}, "crystal": {"density_g_per_cm3": 1.641, "short_contacts_between_molecules_Å": {"C···H": 2.75, "O···H": 2.61, "C···C": 3.47}, "lowest_optical_modes_at_Γ_cm-1": "46 46 55 58 67 70 70 72 72 87 92 92", "space_group": "R3c", "hall_symbol": "R 3 -2\"c", "cell_Å_and_degrees": [12.654, 12.654, 13.319, 90.0, 90.0, 120.0], "fractional_sites": "Cr 0.0000 0.0000 0.9666; O 0.1886 0.4430 0.5078; O 0.5840 0.7713 0.7709; C 0.2460 0.5322 0.5560; C 0.9933 0.5692 0.4429; C 0.7386 0.4630 0.4307; C 0.1287 0.0578 0.1005; H 0.9699 0.6049 0.5094; H 0.9844 0.6125 0.3741; H 0.7532 0.9191 0.7831; H 0.7910 0.5622 0.4273"}, "gas": {"Cr(C9H12O3)(CO)3": {"search": "The learned potential OrbMol-v2 relaxed 64 shaken starts, with any groups turned, and no other isomer tried. DFT relaxed the shape that it has in the crystal's start, and the potential's lowest. The second ended lower, by 0.5 kJ/mol. One ring was then turned halfway to its next atom and it was relaxed again, which gained under 0.3 kJ/mol, if anything.", "ligand_atoms_at_bonding_distance": "Cr has 9 C", "dipole_D": 6.13, "symmetry_within_0.3_Å": {"symmetry_number": 3, "is_chiral": true}, "lowest_modes_cm-1": "34 71 71 83 83 85 94 115 115 158 158 187", "structure_Å": "Cr 0.311 0.294 0.315; O 0.821 -0.220 3.226; O 3.241 0.785 -0.099; O -0.081 3.208 0.912; O -2.216 1.558 -1.362; O 1.474 -1.360 -2.273; O -1.432 -2.257 1.430; C 0.631 -0.011 2.087; C 2.095 0.602 0.071; C 0.080 2.068 0.688; C -1.730 2.505 -2.325; C 2.388 -2.374 -1.826; C -2.416 -1.796 2.369; C -0.293 0.116 -1.830; C -1.836 -0.273 0.054; C 0.039 -1.824 -0.345; C -1.434 0.484 -1.082; C 0.422 -1.060 -1.470; C -1.113 -1.437 0.396; H -0.740 2.886 -2.027; H -2.458 3.322 -2.323; H -1.680 2.056 -3.330; H 1.900 -3.361 -1.798; H 2.793 -2.119 -0.834; H 3.196 -2.383 -2.565; H -3.407 -1.716 1.895; H -2.116 -0.827 2.797; H -2.445 -2.557 3.156; H 0.065 0.698 -2.676; H -2.693 0.074 0.626; H 0.591 -2.702 -0.017"}}}, "run_times": ["r²SCAN single point on a molecule, to choose its spin, in VASP (31 atoms): 70 s on 16 vCPUs (AMD EPYC).", "rev-vdW-DF2 relaxation of a crystal and its cell in VASP (62 atoms): 514 s on 16 vCPUs (AMD EPYC).", "rev-vdW-DF2 force constants of a crystal by finite differences in VASP (124 atoms): 2,121 s on 16 vCPUs (AMD EPYC).", "phonons and free energies from the force constants, in Phonopy (62 atoms): 3 s on 4 vCPUs (AMD EPYC).", "single points on a crystal, up to r²SCAN+rVV10, in VASP (62 atoms): 221 s on 16 vCPUs (Intel Xeon).", "single points on a crystal, up to PBE0, in VASP (62 atoms): 1,937 s on 16 vCPUs (AMD EPYC).", "rev-vdW-DF2 single point on a molecule in its crystal's shape, in VASP (31 atoms): 130 s on 16 vCPUs (AMD EPYC).", "a search of a molecule's shapes, with the learned potential OrbMol-v2 (31 atoms): 165 s on 8 vCPUs (Intel Xeon).", "rev-vdW-DF2 relaxation of a molecule in VASP, 3 runs (31 atoms): 1,117 to 1,716 s each on 16 vCPUs (AMD EPYC).", "rev-vdW-DF2 force constants of a molecule by finite differences in VASP, 2 runs (31 atoms): 1,320 to 1,510 s each on 16 vCPUs (AMD EPYC).", "single points on a molecule, up to r²SCAN+rVV10, in VASP (31 atoms): 381 s on 16 vCPUs (Intel Xeon).", "single points on a molecule, up to PBE0, in VASP (31 atoms): 232 s on 16 vCPUs (Intel Xeon)."]}